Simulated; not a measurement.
{"formula": "AcAsS3", "space_group": "Pna2_1", "property": "relaxed structure and formation energy", "method": {"name": "r²SCAN+rVV10", "program": "dft", "known_error": "On compounds with a large volume per atom in our tests, it missed measured formation enthalpies by 0.06 eV per atom and volumes by 1.7% on average."}, "notes": ["The values with spin–orbit coupling rest on a further run, with no atom moved. All the others leave it out.", "The hull is built from a list of measured and predicted phases of these elements, in the same method. Most of those were relaxed by a learned potential and then loosely by DFT, which in a few left the potential's cell as it was.", "A label such as S1 counts that element's sites, in the structure's order.", "The formation energy is relative to fcc Ac, grey As and orthorhombic S₈.", "Our list of phases has no other structure of this formula, so none was compared.", "Actinium has no stable isotope, so this crystal is radioactive.", "The gap in r²SCAN+rVV10 is typically 20 to 30% too narrow, by our tests."], "structure": {"cell": {"a": 7.671, "b": 6.545, "c": 9.817}, "sites": [["Ac", "4a", 0.1093, 0.0428, 0], ["As", "4a", 0.0498, 0.5351, 0.2189], ["S", "4a", 0.0127, 0.3908, 0.4986], ["S", "4a", 0.1759, 0.8285, 0.2957], ["S", "4a", 0.1979, 0.8465, 0.6936]], "relaxed_in": "r²SCAN+rVV10", "before_relaxation": {"source": "a calculated one from the Alexandria database", "space_group": "Pna2_1", "cell": {"a": 7.664, "b": 6.734, "c": 9.814}, "sites": [["Ac", "4a", 0.1069, 0.0378, 0], ["As", "4a", 0.0433, 0.5342, 0.2176], ["S", "4a", 0.0222, 0.379, 0.4966], ["S", "4a", 0.1746, 0.8203, 0.2969], ["S", "4a", 0.2022, 0.844, 0.6899]]}}, "values": {"formation_energy_eV_per_atom": -1.401, "energy_above_hull_meV_per_atom": 0, "cohesive_energy_eV_per_atom": 4.63, "band_gap_eV": 1.47, "gap_is_direct": false, "least_direct_gap_eV": 1.51, "density_g_per_cm3": 5.37, "volume_Å3_per_atom": 24.64, "magnetic_order": "none", "formation_energy_with_spin_orbit_eV_per_atom": -1.396, "band_gap_with_spin_orbit_eV": 1.44, "least_direct_gap_with_spin_orbit_eV": 1.49, "dimensions_of_bonding": 3, "is_polar": true, "nearest_neighbours_Å": {"As–S": 2.27, "Ac–S": 2.99}, "neighbours": {"Ac": "8 S at 2.99 to 3.34 Å [1 more S at 3.82 Å]", "As": "3 S (1 at 2.27, 1 at 2.28 and 1 at 2.31 Å) [AsS₃ trigonal pyramid]", "S1": "1 As at 2.27 Å and 2 Ac at 2.99 and 3.07 Å", "S2": "1 As at 2.28 Å and 3 Ac (1 at 3.09, 1 at 3.20 and 1 at 3.26 Å)", "S3": "1 As at 2.31 Å and 3 Ac (1 at 3.11, 1 at 3.12 and 1 at 3.34 Å)"}, "lowest_mixture_of_other_formulas": [{"formula": "AcS2", "space_group": "Pnma", "share_of_atoms": 0.6, "formation_energy_eV_per_atom": -2.207, "structure_is_by_analogy": true}, {"formula": "As4S4", "space_group": "P2_1/c", "share_of_atoms": 0.4, "formation_energy_eV_per_atom": -0.163, "structure_is_from": "the Materials Project"}], "energy_above_that_mixture_meV_per_atom": -11}, "notes_on_the_results": {"notes": ["DFT reaches this structure both by itself and after a learned potential has taken the relaxation's first steps. No distortion of lower symmetry was looked for, except any that an order of spins or orbitals brings, so the crystal may be unstable against one.", "Through its 8 S, Ac shares edges with 4 Ac and 2 As, and corners with 6 Ac and 4 As. Through its 3 S, As shares edges with 2 Ac, and corners with 4 Ac.", "No moments survive from a start with parallel spins.", "The band gap is indirect, from Γ to a point near k = (0.17, 0.24, 0). At their nearest, the two edges' k-points lie 0.27 Å⁻¹ apart. The least direct gap lies at Γ. Here k is in the reciprocal axes of the conventional cell."]}, "run_times": {"relaxation_and_ground_state": ["The learned potential PET-MAD, first guess at the structure, which DFT may not use (20 atoms): 9 s on 4 vCPUs (AMD EPYC).", "r²SCAN+rVV10 single point, 3 runs (20 atoms): from 81 s (18 k-points) to 3.8 min (24 k-points, spin-polarised) on 4 vCPUs (Intel Xeon), summing to 8.7 min.", "r²SCAN+rVV10 single point (20 atoms, 72 k-points): 41 s on 16 vCPUs (Intel Xeon).", "r²SCAN+rVV10 relaxation, 2 runs (20 atoms): 2.0 min (18 k-points, 6 steps) and 3.4 min (24 k-points, 10 steps) on 16 vCPUs (Intel Xeon).", "r²SCAN+rVV10 single point with band energies, 3 runs (20 atoms, 24 k-points): from 44 s (bands at 20 k-points) to 45 s (bands at 24 k-points) on 16 vCPUs, summing to 2.2 min.", "r²SCAN+rVV10+SOC single point with band energies (20 atoms, 18 k-points, bands at 13 k-points): 7.0 min on 16 vCPUs (Intel Xeon).", "Together these used 4.7 vCPU-hours."]}}